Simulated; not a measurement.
{"formula": "CsBiSe2", "space_group": "R-3m", "property": "band gap", "method": {"name": "HSE06, without phonons or spin–orbit coupling, but for the values that name the coupling", "program": "dft", "known_error": "In our tests on 56 compounds of Tl, Pb or Bi, HSE06 without spin–orbit coupling missed the measured gap by 0.5 eV on average, and was usually too wide."}, "notes": ["HSE06's band edges were sought on its k-mesh, at points where the ground state's bands lie at or near their edges, and where its own levels pointed to a narrower gap. So a place that symmetry doesn't fix is usually taken from those bands, and is only rough.", "The change that spin–orbit coupling makes to the gap is from HSE06 made self-consistent with it.", "In our tests on 16 gaps under 4 eV, HSE06 with the coupling was 0.2 eV narrower than measured on average, and it can be 1 eV narrower in an ionic crystal.", "Coordinates of k are in the reciprocal axes of the conventional cell."], "caution": "The crystal's structure or ground state is in some doubt; see the notes after the results.", "structure": {"cell": {"a": 4.303, "c": 25.093}, "sites": [["Cs", "3a", 0, 0, 0], ["Bi", "3b", 0, 0, 0.5], ["Se", "6c", 0, 0, 0.2315]], "relaxed_in": "r²SCAN+rVV10", "starting_structure": "a calculated one from the Alexandria database"}, "values": {"band_gap_eV": 1.66, "gap_type": "indirect", "valence_top_at": "near k = (0.23, 0.23, 1.5)", "conduction_bottom_at": "zone-boundary point k = (0, 0, 1.5)", "least_direct_gap_eV": 2.07, "least_direct_gap_at": "zone-boundary point k = (0, 0, 1.5)", "band_gap_with_spin_orbit_eV": 1.13, "least_direct_gap_with_spin_orbit_eV": 1.46}, "ground_state": {"method": "r²SCAN+rVV10", "program": "dft", "energy_above_hull_meV_per_atom": 0, "band_gap_eV": 1.38, "band_gap_with_spin_orbit_eV": 0.9, "magnetic_order": "none"}, "notes_on_the_results": {"notes": ["The remaining notes are on the crystal's structure and ground state.", "Learned potentials relaxed some other structures of this formula and put them higher, and DFT didn't calculate them, so one may still be lower."]}, "run_times": {"this_property": ["HSE06 single point with band energies, 2 runs (4 atoms): 10 s (32 k-points, bands at 2 k-points) and 21 s (196 k-points, bands at 3 k-points) on 16 vCPUs (AMD EPYC).", "HSE06+SOC single point with band energies (4 atoms, 32 k-points, bands at 2 k-points): 52 s on 16 vCPUs (AMD EPYC).", "Together these used 22 vCPU-minutes."]}}